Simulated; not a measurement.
{"material": "amorphous In₆₇Ga₁₄Zn₁₁Al₈ oxide", "nominal_atomic_percent": {"Al": 3.27, "Ga": 5.73, "In": 27.4, "O": 59.1, "Zn": 4.5}, "how_its_cells_were_made": "The learned potential PET-MAD-S 1.6 cooled 6 melts of about 99 atoms (starting temperature 3000 to 3300 K) at 66 to 210 K/ps, with its pressure corrected to DFT's, to 45% of their starting temperature, and then to 300 K in a few ps. VASP, in r²SCAN+rVV10 without spin, then relaxed each glass's atoms and volume at 0 K. Springs kept the hot anions from pairing. So fast a quench leaves more disorder than a real glass has, and the composition may really crystallise or unmix.", "cell": "Number 2 of 6. One cell's values scatter about the glass's.", "atoms_in_the_cell": {"Al": 3, "Ga": 6, "In": 27, "O": 59, "Zn": 5}, "structure": {"method": "A learned potential's quench, last relaxed in r²SCAN+rVV10 by our DFT code.", "cubic_cell_side_angstrom": 10.903, "positions_angstrom": {"Al": [[6.72, 3.62, 0.84], [6.64, 9.87, 5.87], [5.68, 2.82, 3.86]], "Ga": [[4.41, 2.79, 6.96], [7.98, 8.32, 8.48], [4.63, 4.96, 10.18], [0.27, 9.75, 5.98], [9.08, 2.09, 1.43], [2.76, 9.03, 9.81]], "In": [[10.59, 0.49, 9.66], [9.01, 3.99, 4.18], [8.49, 0.12, 3.9], [8.52, 9.31, 0.83], [8.74, 7.48, 4.13], [3.27, 3.6, 2.19], [10.76, 7.63, 9.95], [3.49, 0.3, 4.86], [10.24, 3.21, 7.77], [2.86, 0.15, 1.12], [7.33, 2.5, 9.07], [0.55, 9.0, 2.11], [7.13, 5.18, 6.97], [2.04, 0.79, 7.84], [10.54, 6.41, 6.54], [6.4, 6.93, 1.04], [5.53, 5.85, 4.11], [2.55, 5.69, 8.16], [0.57, 1.37, 3.9], [6.15, 0.83, 1.62], [9.54, 5.65, 1.31], [5.05, 7.58, 7.6], [2.61, 7.66, 4.95], [1.04, 3.54, 10.69], [1.69, 3.74, 5.52], [5.37, 9.16, 3.32], [2.46, 6.81, 0.98]], "O": [[8.28, 0.29, 1.74], [4.44, 6.05, 0.84], [7.32, 9.15, 4.36], [3.97, 1.48, 8.16], [1.73, 7.54, 3.03], [2.77, 2.25, 0.66], [2.0, 1.49, 5.81], [4.45, 8.87, 9.17], [3.18, 4.09, 6.84], [7.13, 6.51, 2.98], [2.72, 8.93, 0.8], [1.34, 5.81, 5.17], [4.22, 0.02, 2.83], [9.09, 1.53, 8.55], [8.3, 3.87, 1.86], [5.79, 6.36, 6.03], [10.37, 8.15, 5.47], [4.4, 4.18, 3.87], [1.81, 2.97, 3.57], [7.18, 6.66, 8.57], [10.47, 3.29, 5.66], [10.23, 4.96, 10.4], [8.44, 4.19, 8.29], [5.5, 2.97, 2.0], [4.88, 0.38, 0.08], [1.92, 7.38, 9.6], [2.11, 10.78, 9.84], [4.65, 5.78, 8.59], [9.72, 7.69, 8.22], [1.24, 0.02, 2.43], [4.83, 1.99, 5.3], [7.0, 3.7, 4.78], [6.8, 5.17, 0.03], [1.72, 4.9, 1.64], [10.45, 9.63, 10.8], [0.54, 5.05, 7.77], [7.68, 0.35, 5.96], [10.32, 10.9, 4.85], [8.71, 5.81, 5.64], [6.73, 8.9, 7.27], [9.45, 8.88, 2.71], [0.87, 2.26, 8.85], [6.27, 9.03, 1.36], [5.45, 3.28, 10.21], [2.74, 4.56, 9.98], [3.05, 7.37, 6.93], [2.02, 9.67, 5.27], [4.31, 7.46, 3.66], [0.27, 7.15, 0.99], [0.42, 10.37, 7.71], [8.47, 7.2, 0.31], [7.51, 2.13, 0.21], [9.92, 5.7, 3.31], [9.57, 2.09, 3.28], [4.96, 9.84, 5.37], [7.64, 9.56, 9.81], [10.57, 1.98, 0.39], [6.21, 3.13, 7.38], [6.66, 1.29, 3.58]], "Zn": [[8.37, 5.59, 9.69], [0.96, 5.74, 3.27], [5.77, 9.76, 10.16], [4.04, 1.96, 10.03], [6.92, 2.0, 5.93]]}}, "density": {"method": "The volume that VASP's r²SCAN+rVV10 gave after the learned potential's quench.", "known_error": "It was 4% from the measured density (root mean square) in 45 oxide glasses and dense films.", "g_per_cm3": 6.24}, "thermal_conductivity": {"method": "Calculated by the harmonic theory of Allen and Feldman, in r²SCAN+rVV10 without spin, by our plane-wave PAW DFT code. That relaxed the cell's atoms again at its volume, to 0.003 eV/Å, and found its force constants by perturbation theory, at 500 eV and Γ. They were interpolated to 4×4×4 wavevectors, with the long-ranged forces of the Born charges. A mode's diffusivity sums its couplings to the others by the heat flux, and we gave that sum's delta function a Gaussian's standard deviation of 1 meV, which is four spacings of the lower half of the modes. The modes have Bose–Einstein statistics, and the structure is frozen at every temperature. Anharmonicity, the long free paths of sound waves, any electrons' heat and a film's interfaces are left out.", "known_error": "It usually reads low, and it failed its check on films. For about 55 bulk oxide glasses at room temperature, it gave a median 0.8 of the measured value, and 0.65 to 1.1 for eight in ten. About a quarter of those were measured as diffusivities, which we multiplied by our own heat capacities. For 19 oxide and nitride films the median was 0.8 too, but that range was 0.5 to 1.6, and it predicted the changes between one laboratory's films no better than assuming none. In–Zn and In–Ga–Zn oxides read 0.45 to 0.75, and no oxide of Hf or Zr could be checked. Other temperatures are nearly unchecked, and the cold values can be much lower still, as Si₃N₄'s was at 100 K.", "at_300_k_w_per_m_k": 0.765, "along_x_y_and_z_at_300_k_w_per_m_k": [0.775, 0.734, 0.785], "by_temperature_w_per_m_k": {"100 K": 0.442, "150 K": 0.571, "200 K": 0.66, "250 K": 0.722, "300 K": 0.765, "400 K": 0.816, "500 K": 0.844, "600 K": 0.861}}, "dielectric_response": {"method": "Perturbation theory in r²SCAN+rVV10 by our DFT code, on a shifted 2×2×2 mesh, with the ions' part from the harmonic modes at Γ. One soft mode can dominate that part in a cell.", "known_error": "These weren't themselves checked against measurements. In 356 oxide cells both constants were a median 2% above those of a method in VASP, whose static constant erred by about 25% against measured oxides. That one was 1.6 to 1.8 times too high for five of nine films with much La or Zr, and only 0.4 to 0.6 of the four highest measured constants, those of Nb₂O₅, SrTa₂O₆, LaLuO₃ and a bismuth borate.", "electronic_dielectric_constant": 4.25, "static_dielectric_constant": 17.7, "mean_born_charges_e": {"Al": 2.73, "Ga": 2.88, "In": 3.23, "O": -2.09, "Zn": 2.11}}, "notes_on_the_results": {"remarks": ["1 of the 6 melts showed Bragg peaks at first, and ended amorphous only when cooled again, faster."]}, "run_times": ["r²SCAN+rVV10 relaxation, perturbation theory with a field and Allen–Feldman sums in our DFT code (100 atoms): 684 s on 16 vCPUs (AMD EPYC)."]}